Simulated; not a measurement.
{"formula": "Co2MnGa", "space_group": "Fm-3m", "property": "relaxed structure and formation energy", "method": {"name": "r²SCAN", "program": "dft", "known_error": "On magnetic metals in our tests, it missed measured formation enthalpies by 0.08 eV per atom and volumes by 2% on average."}, "notes": ["A learned potential took the relaxation's first steps, and DFT finished it. No distortion of lower symmetry was looked for, except any that an order of spins or orbitals brings, so the crystal may be unstable against one.", "The hull is built from a list of measured and predicted phases of these elements, in the same method. Most of those were relaxed by a learned potential and then loosely by DFT, which in a few left the potential's cell as it was.", "In our tests the cohesive energies of 22 transition metals missed by 0.4 eV per atom on average, and a compound carries its elements' errors in proportion.", "The states at the Fermi level are averaged over about 0.1 eV.", "Our list of phases has no other structure of this formula, so none was compared.", "r²SCAN puts the magnetic metals Cr, Fe and Co too low in energy beside many of their compounds, so one that has been made can seem unstable, most of all where that element is among its competing phases. In our tests, the formation energies of CoSb, Co₂P, Zr₂Co, HfCo₂, FeGe, FeSi and Cr₃Si lay about 0.1 to 0.2 eV per atom above measured ones, but those of Pt's alloys with Cr or Fe (CrPt₃, FePt, FePt₃ and Fe₃Pt) lay about as far below.", "r²SCAN can give a metal moments that are too large, or that the real one lacks, and can choose the wrong order."], "structure": {"cell": {"a": 5.677}, "sites": [["Co", "8c", 0.25, 0.25, 0.25], ["Mn", "4a", 0, 0, 0], ["Ga", "4b", 0.5, 0.5, 0.5]], "relaxed_in": "r²SCAN", "before_relaxation": {"source": "a calculated one from the Materials Project", "space_group": "Fm-3m", "cell": {"a": 5.679}, "sites": [["Co", "8c", 0.25, 0.25, 0.25], ["Mn", "4a", 0, 0, 0], ["Ga", "4b", 0.5, 0.5, 0.5]]}}, "values": {"formation_energy_eV_per_atom": -0.223, "energy_above_hull_meV_per_atom": 0, "cohesive_energy_eV_per_atom": 4.1, "band_gap_eV": 0.0, "states_at_fermi_level_per_eV_per_atom": 0.6, "unenhanced_sommerfeld_coefficient_mJ_per_K2_per_mol_of_atoms": 1.4, "density_g_per_cm3": 8.8, "volume_Å3_per_atom": 11.44, "magnetic_order": "ferromagnetic", "kind_of_order_is_decided_in_this_method": true, "net_moment_μB_per_formula_unit": 4.4, "dimensions_of_bonding": 3, "is_polar": false, "nearest_neighbours_Å": {"Co–Ga": 2.46, "Co–Mn": 2.46}, "neighbours": {"Co": "4 Mn at 2.46 Å, 4 Ga at 2.46 Å and 6 Co at 2.84 Å", "Mn": "8 Co at 2.46 Å and 6 Ga at 2.84 Å", "Ga": "8 Co at 2.46 Å and 6 Mn at 2.84 Å"}, "lowest_mixture_of_other_formulas": [{"formula": "Mn4Co11Ga5", "space_group": "R-3m", "share_of_atoms": 0.833, "formation_energy_eV_per_atom": -0.213, "structure_is_by_analogy": true}, {"formula": "Mn2CoGa", "space_group": "F-43m", "share_of_atoms": 0.167, "formation_energy_eV_per_atom": -0.211, "structure_is_from": "the Materials Project"}], "energy_above_that_mixture_meV_per_atom": -10}, "measured": ["The measured enthalpy of formation is −0.312 ± 0.024 eV per atom, at 298 K, by direct synthesis calorimetry, taken here to be of the form with space group Fm-3m (Yin et al., 2013).", "The measured topological class is that of a semimetal whose bands touch, along Weyl lines, in the ferromagnetic state, at 20 K, by angle-resolved photoemission, on a single crystal (Belopolski et al., arXiv:2004.00004, 2020).", "The measured magnetic order is ferromagnetic, at 50 K, by magnetometry, on a single crystal (Guin et al., arXiv:1806.06753, 2018).", "The measured net moment is 4.07 μB per formula unit, at 5 K, by SQUID magnetometry, on a single crystal (Miyashita et al., Journal of Physics: Condensed Matter, 2022).", "The measured Curie temperature is 690 K, by magnetometry, on a single crystal (Belopolski, arXiv:2011.00036, 2020).", "The measured Sommerfeld coefficient is 12.2 mJ/K² per mole of formula units, below 20 K, from the heat capacity, on a single crystal (Sakai et al., arXiv:1807.04761, 2018).", "The measured anomalous Hall conductivity is 1164 S/cm, in size, the intrinsic part, from 2 to 250 K, from the anomalous Hall resistivity's scaling, on a single crystal (Manna et al., arXiv:1712.10174, 2017).", "A measured enthalpy of formation is usually for about 298 K, and from the elements in their standard states. It includes zero-point motion and the heat that the compound and its elements take up from 0 K, which a calculated formation energy leaves out.", "A real order can be non-collinear, or repeat over a longer distance than any of the few arrangements that are calculated.", "A measured moment includes the orbital part, which a calculation without spin–orbit coupling leaves out.", "Measured: Sommerfeld coefficient 3.05 mJ/(K² mol of atoms) (below 20 K, from the heat capacity, on a single crystal).", "Measured: formation enthalpy -120 kJ/mol (powder, 298 K, high-temperature direct synthesis calorimetry).", "Measured: formation enthalpy -120 kJ/mol, or -0.312 eV/atom (powder, 298 K, high-temperature direct synthesis calorimetry).", "Measured: saturation moment per atom 1.012 μB (L21 full Heusler (Cu2MnAl type), magnetometry).", "Measured: saturation moment per atom 1.01 μB (cubic Heusler)."], "notes_on_the_results": {"notes": ["The formation energy is relative to ferromagnetic fcc Co (lower in r²SCAN than its usual form), antiferromagnetic δ-Mn (lower in r²SCAN than its usual form) and α-Ga.", "The relaxed crystal is itself among the listed phases, one from the Materials Project, and the Materials Project or the COD lists a sample in its space group."]}, "run_times": {"relaxation_and_ground_state": ["r²SCAN single point, 9 runs: from 4 s (4 atoms, 1,024 k-points, light settings) to 4.4 min (8 atoms, 512 k-points, spin-polarised, light settings) on 4 vCPUs (Intel Xeon), summing to 9.1 min.", "r²SCAN single point, 4 runs (spin-polarised): from 29 s (16 atoms, 256 k-points, light settings) to 2.6 min (16 atoms, 1,728 k-points) on 16 vCPUs, summing to 4.9 min.", "r²SCAN relaxation (4 atoms, 9×9×9 k-mesh, spin-polarised, 4 steps): 39 s on 4 vCPUs (Intel Xeon).", "r²SCAN relaxation, 7 runs (spin-polarised): from 38 s (8 atoms, 500 k-points, 7 steps) to 3.5 min (8 atoms, 392 k-points, 9 steps) on 16 vCPUs, summing to 9.5 min.", "r²SCAN single point with band energies (4 atoms, 6,912 k-points, bands at 145 k-points, spin-polarised): 77 s on 4 vCPUs (Intel Xeon).", "Together these used 4.6 vCPU-hours."]}}